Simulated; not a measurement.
{"fragment": "CH3C(CH2)CC(CH2)CH3", "formula": "C7H10", "face": "Ru(10-11)", "about": "Part of a network of reactions for the thermal atomic layer deposition of Ru on itself. The slab was cut from the crystal at rev-vdW-DF2's lattice (a = 2.711, c = 4.276 Å), and is 6.5 Å thick, with its lowest 50% of atoms held. In rev-vdW-DF2 its surface energy is 10% above that of the lowest face that was tried, (0001). In rev-vdW-DF2's tests of this slab with Cl, CO and an adatom, a finer k-mesh than the energies' moved an energy of adsorption by up to 0.02 eV (1.0%), a wider cell (where the site was the same) by 0.008 eV (0.4%), and more held layers by 0.09 eV (4.8%), where the percentages are of those energies' mean size.", "method": "Plane-wave PAW DFT. rev-vdW-DF2 made the structures and vibrations, from starts that learned potentials proposed, and r²SCAN+rVV10, optB88-vdW and RPBE are single points on those structures. optB88-vdW is close kin to rev-vdW-DF2, so their agreement shows little, and RPBE has no dispersion, so it binds large fragments too weakly. A star marks what is adsorbed. Each fragment is alone in its cell on a clean face, where a film that grows is crowded and rough. Energies are electronic, with no zero-point energy unless they say so. The slab is Ru56, with its lowest 28 atoms held, in a cell of 0.93 nm² by 25 Å, with a dipole correction. Its k-mesh is 2×2 shifted for structures and 3×3 for energies, which are extrapolated from a Gaussian smearing of 0.2 eV. Each energy had a search for lower electronic states. rev-vdW-DF2's also tested for a magnet, and the other methods have spin only where it found one. Free molecules and solids were relaxed in rev-vdW-DF2 too, in cells and meshes of their own, and each method has one cutoff for them and the slab. Atoms count as bonded within 1.22 times the sum of their covalent radii plus 0.1 Å, and hollows of different stacking aren't told apart. Wavenumbers are with the slab held still, so by the reduced mass the stretch of a bond to one of its atoms is too low, by up to about half where that atom is much the lighter.", "search": "The learned potential PET-MAD relaxed 112 starts, which were made by docking it at random sites. It then tried 96 changes to the lowest. Another learned potential relaxed 144 more starts. DFT relaxed 5 of the proposed structures.", "known_errors": ["Against 9 binding energies of H, O and small molecules on Ru, Rh and Ir, derived from measurements, the mean absolute error was 0.33 eV (29% of the mean size) in rev-vdW-DF2, 0.49 (43%) in r²SCAN+rVV10, 0.33 (29%) in optB88-vdW and 0.29 (25%) in RPBE. In rev-vdW-DF2, all of them were too strong. RPBE's error is mostly that of NH₃ and two alkanes, which it binds too weakly or not at all. In rev-vdW-DF2, 7 differences between them of over 0.2 eV (0.61 on average) were 25% off, and 100% had the right sign. So rev-vdW-DF2 missed our pass mark (0.2 eV and 25%, with differences under 50% off and 85% right in sign). Trends between faces are barely tested. No measured case had a halogen, a precursor or a large ligand, or was on Mo or a compound.", "A random 75 early fragments were searched again, about three times as hard and from another seed. In rev-vdW-DF2 that found a state over 0.1 eV lower (3% of a mean formation energy) in 6 of them, by at most 0.8 eV. The larger ones among them had had about 50 to 65 starts on PET-MAD, where later ones have 112."], "first_starts_that_became_something_else_on_PET-MAD": {"CH3C(CH)CC(CH2)CH3* + H*": 2, "CH3C(C)CH2C(CH2)CH3*": 1, "cyclo[C(C(CH2)(CH3))C(CH3)CH2]*": 1}, "formation_energy_eV": {"reaction": "7 CH4(g) → CH3C(CH2)CC(CH2)CH3* + 9 H2(g)", "rev-vdW-DF2": 3.96, "r²SCAN+rVV10": 4.44, "optB88-vdW": 4.11, "RPBE": 6.75, "range": "2.79 eV, 58% of their mean size (0.48 eV without RPBE)", "signs": "agree"}, "in_rev-vdW-DF2": {"bonded": "C to 2 Ru (×3); H to 1 Ru (×2); C to 1 Ru (×2)", "bonds_to_the_slab_Å": {"C1–Ru(s)": [2.14, 2.33], "H2–Ru(s)": [1.9], "C4–Ru(s)": [2.45], "C9–Ru(s)": [2.05, 2.06], "C10–Ru(s)": [2.49], "C11–Ru(s)": [2.16, 2.35], "H12–Ru(s)": [1.93]}, "own_bonds_Å": {"C1–H2": 1.17, "C1–C4": 1.46, "C4–C5": 1.51, "C4–C9": 1.43, "C9–C10": 1.43, "C10–C11": 1.46, "C11–H12": 1.16, "C10–C14": 1.51}, "bader_charge_e": -0.69, "bader_charges_e": {"C1": -0.25, "C4": -0.05, "C5": 0.03, "C9": -0.32, "C10": -0.03, "C11": -0.24, "C14": 0.02}, "work_function_eV": {"clean": 5.2, "with_it": 4.02}, "d_band_centre_of_the_bonded_atoms_when_clean_eV": -1.38, "largest_move_of_a_slab_atom_Å": 0.11, "wavenumbers_cm-1": "82 103 115 155 175 186 208 255 258 315 334 381 386 488 511 544 574 626 651 774 850 929 952 954 982 994 1031 1105 1111 1168 1183 1236 1340 1347 1381 1391 1403 1420 1427 1433 1444 2245 2326 2904 2907 2974 2988 2989 2997 3017 3024", "poses_and_their_eV_above_it_on_the_structures_mesh": [["C to 2 Ru (×3); H to 1 Ru (×2); C to 1 Ru (×2)", 0.0], ["C to 2 Ru (×2); H to 1 Ru (×2); C to 1 Ru (×2); C to 3 Ru", 0.09], ["C to 2 Ru (×2); H to 1 Ru (×2); C to 1 Ru (×2); C to 3 Ru", 0.12], ["C to 2 Ru; H to 1 Ru; C to 1 Ru (×3); C to 3 Ru", 0.29]], "structure_Å": "C1 0.00 0.00 1.70; H2 1.16 -0.03 1.65; H3 -0.29 -0.80 2.40; C4 -0.49 1.34 2.03; C5 -1.34 1.50 3.28; H6 -2.08 0.70 3.36; H7 -1.87 2.46 3.28; H8 -0.69 1.46 4.17; C9 0.11 2.50 1.45; C10 0.79 3.65 1.94; C11 0.27 4.99 1.68; H12 -0.87 5.04 1.89; H13 0.72 5.79 2.29; C14 1.80 3.49 3.05; H15 2.59 4.25 2.99; H16 1.30 3.61 4.03; H17 2.28 2.50 3.03; Ru(s) 1.28 -0.21 -0.24; Ru(s) -1.40 -0.21 0.10; Ru(s) -1.44 2.49 0.10; Ru(s) 1.32 2.52 -0.21; Ru(s) 1.28 5.23 -0.22; Ru(s) -1.39 5.24 0.05"}, "run_times": ["a search for a fragment's poses with the learned potential PET-MAD (73 atoms): 413 s on 16 vCPUs (AMD EPYC).", "relaxations with a learned potential, and not DFT (73 atoms): 14 s on one shared H100.", "rev-vdW-DF2 relaxation of a slab, 6 runs (56 to 73 atoms): 27 to 451 s each on 16 vCPUs (AMD EPYC, Intel Xeon).", "rev-vdW-DF2 single point on a slab, with a search for lower electronic states, 4 runs (56 to 73 atoms): 19 to 386 s each on 16 vCPUs (AMD EPYC, Intel Xeon).", "r²SCAN+rVV10 single point on a slab, with a search for lower electronic states, 2 runs (56 to 73 atoms): 107 to 511 s each on 16 vCPUs (AMD EPYC, Intel Xeon).", "optB88-vdW single point on a slab, with a search for lower electronic states, 2 runs (56 to 73 atoms): 65 to 68 s each on 16 vCPUs (Intel Xeon).", "RPBE single point on a slab, with a search for lower electronic states, 2 runs (56 to 73 atoms): 29 to 41 s each on 16 vCPUs (AMD EPYC, Intel Xeon).", "rev-vdW-DF2 force constants of an adsorbate by finite differences in the DFT code, 3 runs (73 atoms): 346 to 479 s each on 16 vCPUs (AMD EPYC)."]}